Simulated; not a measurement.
{"material": "amorphous Si₆₂Ca₂₃B₁₅ oxide", "family": "silicate glasses and oxynitrides", "design": {"base": "Si", "second": "Ca", "second_percent": 23, "third": "B", "third_percent": 15, "fourth": null, "fourth_percent": 0, "nitrogen": 0}, "nominal_atomic_percent": {"B": 5.57, "Ca": 8.53, "O": 62.89, "Si": 23.01}, "method": "The learned potential PET-MAD-S 1.6 cooled 6 melts of about 100 atoms (starting temperature 4200 to 4500 K) at 110 to 120 K/ps, with its pressure corrected to DFT's, to 45% of their starting temperature, and then to 300 K in a few ps. r²SCAN+rVV10 then relaxed each glass's atoms and volume at 0 K. Springs kept the hot anions from pairing. So fast a quench leaves more disorder than a real glass has, and the composition may really crystallise or unmix. VASP then calculated the cells in r²SCAN+rVV10 at one k-point, without spin. A cell counts as relaxed if no force is over 0.15 eV/Å. A learned potential proposes how the ions follow a strain or a field, and directions in which it slides are pinned. That can leave one cell's modulus a fifth too high. The moduli are Voigt's averages, an upper bound. Neighbours are counted within 1.32 times the cation's usual distance to its three nearest anions, and their means are over the cations. The mean bond length averages each kind of bond's median. The formation energy is from the elements' crystals and molecules, whose runs had their own cutoff and k-meshes, with no correction. The electrons' responses are plain r²SCAN's. The spectrum is of independent electrons on a finer mesh, with the empty bands raised by HSE06's shift. Tauc's line is fitted where α is 30,000 to 200,000 per cm, and no gap is given where it ends well below the cells' lowest transitions. The index is at 633 nm, from ε∞ in a finite field, with that spectrum's dispersion.", "check_against_measurements": {"summary": "Against measurements on dense films and bulk glasses of oxides and oxynitrides, this method's mean error, and its root-mean-square error in a change, were: density 1% low and 5% (45 cases); Young's modulus 18% low and 21% (29 cases); index 1% high and 3% (34 cases); dielectric constant κ 3% low and 37% (76 cases); Tauc gap 13% low and 23% (31 cases, and 1 with no value). Over amorphous materials of all sorts, they were 1% high and 2% for 50 bond lengths, and 1% high and 13% for 53 coordination numbers. No formation energy or thermal conductivity was compared.", "properties": {"density": {"bar": "met", "least_change_taken_as_resolved": "12%"}, "Young's modulus": {"bar": "missed, with an error in a change of 21% (23% among films), against a bar of 11% and 64% for predicting no change", "least_change_taken_as_resolved": "26%"}, "refractive index": {"bar": "missed, with an error in a change of 4.1% among films, against a bar of 3.5% and 19% for predicting no change", "least_change_taken_as_resolved": "7%"}, "dielectric constant κ": {"bar": "missed, with an error in a change of 37% (45% among films), against a bar of 15% and 90% for predicting no change", "least_change_taken_as_resolved": "57%"}, "Tauc gap": {"bar": "missed, with an error in a change of 23%, against a bar of 9% and 39% for predicting no change", "least_change_taken_as_resolved": "26%"}, "mean bond length": {"bar": "missed, with an error in a change of 2.7% among films, against a bar of 2% and 22% for predicting no change", "least_change_taken_as_resolved": "4%"}, "mean coordination number": {"bar": "missed, with an error in a change of 13% (15% among films), against a bar of 10% and 69% for predicting no change", "least_change_taken_as_resolved": "17%"}}}, "density_g_per_cm3": {"mean": 2.453, "standard_error": 0.03, "cells": 6}, "youngs_modulus_gpa": {"mean": 61.423, "standard_error": 3.562, "cells": 6}, "refractive_index": {"mean": 1.543, "standard_error": 0.009, "cells": 4}, "static_dielectric_constant": {"mean": 5.916, "standard_error": 0.358, "cells": 4}, "tauc_gap_ev": {"mean": 6.795, "standard_error": 0.035, "cells": 4}, "mean_coordination": {"mean": 4.309, "standard_error": 0.045, "cells": 6}, "mean_bond_length_angstrom": {"mean": 1.842, "standard_error": 0.01, "cells": 6}, "formation_energy_ev_per_atom": {"mean": -3.0, "standard_error": 0.009, "cells": 6}, "reuss_lower_bound_on_youngs_modulus_gpa": 54.979, "neighbours": {"B": {"O": {"number": 3.059, "median_distance_angstrom": 1.379}}, "Ca": {"O": {"number": 5.961, "median_distance_angstrom": 2.395}}, "O": {"B": {"number": 0.275, "median_distance_angstrom": 1.379}, "Ca": {"number": 0.804, "median_distance_angstrom": 2.395}, "Si": {"number": 1.463, "median_distance_angstrom": 1.624}}, "Si": {"O": {"number": 4.007, "median_distance_angstrom": 1.624}}}, "spectrum": {"note": "Near and below the gap it includes the defect states that so fast a quench leaves.", "photon_energy_ev": [5.8, 6.3, 6.8, 7.3, 7.8, 8.3, 8.8, 9.3, 9.8], "epsilon_2": [0.002, 0.012, 0.046, 0.105, 0.207, 0.424, 0.792, 1.204, 1.589]}, "notes_on_the_results": {"remarks": ["HSE06's highest filled and lowest empty levels at Γ, which may be a defect's, lie 5.64, 5.99, 5.72, 6.01 eV apart in the cells. It puts the six levels on each side of the gap 1.17 eV further apart, on average, than r²SCAN does.", "Tauc's line is fitted to the cells' mean r²SCAN spectrum of independent electrons, raised by that much, where α is 30,000 to 200,000 cm⁻¹. α first reaches 10,000 cm⁻¹ at 6.85 eV and 100,000 cm⁻¹ at 8.35 eV.", "The cells' own indices are 1.536, 1.557, 1.559, 1.521, and those cells' mean density is 2.448 g/cm³."]}, "run_times": ["melt and quench on the learned potential PET-MAD-S 1.6 (with VASP's single points, to correct its pressure), 6 runs (97 to 102 atoms): 5,453 to 6,010 s each on 4 vCPUs (AMD EPYC).", "r²SCAN+rVV10 relaxation in VASP, 6 runs (97 to 102 atoms): 386 to 995 s each on 16 vCPUs (AMD EPYC, Intel Xeon).", "r²SCAN response to a field in VASP, 4 runs (97 to 102 atoms): 1,409 to 2,123 s each on 16 vCPUs (AMD EPYC).", "r²SCAN+rVV10 force constants in VASP, 4 runs (97 to 102 atoms): 502 to 795 s each on 16 vCPUs (AMD EPYC).", "r²SCAN+rVV10 elastic constants in VASP, 6 runs (97 to 102 atoms): 858 to 1,395 s each on 16 vCPUs (AMD EPYC).", "HSE06 levels in VASP, 4 runs (97 to 102 atoms): 148 to 246 s each on 16 vCPUs (AMD EPYC, Intel Xeon).", "r²SCAN optical spectrum in VASP, 4 runs (97 to 102 atoms): 512 to 1,182 s each on 16 vCPUs (AMD EPYC, Intel Xeon).", "r²SCAN response to a field in VASP (again, by damped steps, as the Born charges had missed their sum rule) (100 atoms): 2,422 s on 16 vCPUs (AMD EPYC)."]}